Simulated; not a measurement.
{"material": "amorphous Ge₂₇Ga₁₄Si₁₃Te₄₆", "family": "infrared chalcogenide glasses", "design": {"base": "Te", "second": "Si", "second_percent": 13, "third": "Ge", "third_percent": 27, "fourth": "Ga", "fourth_percent": 14}, "nominal_atomic_percent": {"Ga": 14.0, "Ge": 27.0, "Si": 13.0, "Te": 46.0}, "method": "One cell of this glass, which learned potentials quenched from the melt and DFT then relaxed. One cell's values scatter about the glass's. The melts were cooled under a load, which was chosen to bring six trial glasses near their measured densities. So fast a quench leaves more disorder than a real glass has, and the composition may really crystallise or unmix. VASP then calculated the cells in r²SCAN+rVV10 at one k-point, without spin. A cell counts as relaxed if no force is over 0.15 eV/Å. A learned potential proposes how the ions follow a strain or a field, and directions in which it slides are pinned. That can leave one cell's modulus a fifth too high. The moduli are Voigt's averages, an upper bound. Neighbours are counted within 0.4 Å of the sum of their covalent radii but not across four-membered rings, and their means are over the atoms. The mean bond length averages each kind of bond's median. The formation energy is from the elements' crystals and molecules, whose runs had their own cutoff and k-meshes, with no correction. The electrons' responses are plain r²SCAN's. The spectrum is of independent electrons on a finer mesh, with the empty bands raised by HSE06's shift. Tauc's line is fitted where α is 100,000 to 400,000 per cm. The index is at 1550 nm, from that spectrum alone. The index leaves out the defects' absorption, below the Tauc gap or under 0.25 eV in r²SCAN. A nearly gapless cell's index can be a fifth from the others'.", "check_against_measurements": {"summary": "Against measurements on chalcogenide films and glasses, this method's mean error, and its root-mean-square error in a change, were: density 3% low and 4% (32 cases, and 1 with no value); Young's modulus 14% low and 20% (32 cases); index 7% high and 11% (18 cases); dielectric constant κ 4% high and 24% (8 cases, and 2 with no value); Tauc gap 22% low and 29% (27 cases). Over amorphous materials of all sorts, they were 1% high and 2% for 50 bond lengths, and 1% high and 13% for 53 coordination numbers. Between like materials the Tauc gap did no better than predicting no change. There were too few cases to judge dielectric constant κ. No formation energy or thermal conductivity was compared.", "properties": {"density": {"bar": "met", "least_change_taken_as_resolved": "10%"}, "Young's modulus": {"bar": "missed, with an error in a change of 20%, against a bar of 13% and 44% for predicting no change", "least_change_taken_as_resolved": "22%"}, "refractive index": {"bar": "missed, with an error in a change of 11%, against a bar of 3.5% and 22% for predicting no change", "least_change_taken_as_resolved": "13%"}, "mean bond length": {"bar": "missed, with an error in a change of 2.7% among films, against a bar of 2% and 22% for predicting no change", "least_change_taken_as_resolved": "4%"}, "mean coordination number": {"bar": "missed, with an error in a change of 13% (15% among films), against a bar of 10% and 69% for predicting no change", "least_change_taken_as_resolved": "17%"}}, "failed": {"Tauc gap, between like materials": "an error in a change of 29%, against a bar of 9% and 24% for predicting no change"}}, "atoms_in_the_cell": {"Ga": 14, "Ge": 27, "Si": 13, "Te": 46}, "density_g_per_cm3": 4.982, "youngs_modulus_gpa": 32.6, "mean_coordination": 3.2, "mean_bond_length_angstrom": 2.59, "formation_energy_ev_per_atom": -0.018, "static_dielectric_constant": 16.676, "refractive_index": 3.824, "tauc_gap_ev": 0.827, "bulk_modulus_gpa": 22.467, "shear_modulus_gpa": 12.955, "electronic_dielectric_constant": 11.984, "hse06_gap_between_levels_at_gamma_ev": 0.673, "failures": [], "structure_from_the_learned_potential": {"cubic_cell_side_angstrom": 14.501, "positions_angstrom": {"Ga": [[9.405, 3.374, 8.228], [0.318, 2.301, 2.81], [2.193, 3.617, 12.065], [7.083, 2.176, 3.344], [0.582, 0.186, 13.581], [1.099, 7.851, 3.848], [12.125, 10.825, 1.793], [3.901, 1.114, 4.332], [2.469, 11.239, 5.203], [8.165, 1.433, 11.674], [3.871, 1.534, 0.989], [11.477, 10.554, 10.758], [7.851, 7.55, 7.932], [4.841, 6.888, 8.745]], "Ge": [[0.814, 10.842, 11.436], [13.517, 7.106, 2.582], [13.92, 9.809, 6.958], [10.819, 9.789, 3.59], [12.592, 5.126, 1.242], [1.458, 10.192, 0.965], [8.049, 0.386, 7.152], [6.463, 13.121, 5.659], [4.042, 11.954, 12.251], [10.318, 0.196, 11.64], [9.143, 0.825, 3.352], [7.948, 11.346, 2.087], [11.589, 12.075, 8.827], [7.176, 7.616, 4.061], [0.606, 14.322, 2.791], [8.421, 12.956, 4.02], [5.214, 8.261, 1.754], [11.376, 2.066, 3.199], [5.456, 5.152, 5.196], [7.638, 6.129, 5.946], [5.628, 5.946, 2.844], [3.774, 5.9, 6.76], [11.267, 12.46, 12.369], [0.11, 6.526, 12.473], [8.65, 9.08, 2.762], [12.938, 13.149, 2.28], [10.344, 11.733, 4.974]], "Si": [[13.206, 1.614, 14.018], [14.092, 3.353, 0.76], [8.965, 9.336, 13.572], [9.981, 11.217, 7.273], [11.947, 0.658, 1.283], [10.999, 3.947, 11.802], [6.639, 9.696, 13.373], [1.427, 5.454, 8.91], [4.457, 1.773, 13.142], [1.895, 7.299, 6.065], [12.063, 1.826, 11.966], [5.179, 8.529, 5.195], [11.286, 14.352, 9.474]], "Te": [[4.759, 3.984, 11.986], [14.302, 6.371, 7.227], [2.419, 12.202, 10.01], [2.759, 3.68, 7.775], [0.041, 4.38, 10.722], [10.353, 4.283, 2.14], [2.526, 9.645, 12.985], [5.768, 2.534, 5.666], [13.498, 0.998, 10.012], [9.94, 11.513, 0.072], [9.645, 8.784, 11.226], [13.286, 2.867, 4.826], [4.897, 10.947, 4.297], [12.25, 13.472, 4.774], [7.024, 6.087, 9.896], [8.707, 3.747, 12.782], [13.841, 12.365, 13.137], [6.084, 10.636, 11.135], [2.305, 13.76, 0.868], [13.676, 9.092, 10.464], [7.758, 12.271, 7.986], [6.248, 0.068, 12.814], [2.353, 0.982, 11.775], [5.517, 7.473, 13.7], [11.978, 5.955, 13.217], [13.961, 12.34, 7.873], [0.188, 10.376, 4.164], [9.493, 0.477, 0.748], [5.796, 11.388, 0.586], [11.034, 4.959, 9.496], [6.636, 3.972, 1.517], [1.506, 4.747, 14.349], [2.838, 3.093, 2.916], [10.195, 8.717, 7.622], [9.394, 4.257, 5.775], [1.928, 13.957, 5.151], [13.497, 8.927, 0.549], [9.385, 7.55, 0.778], [5.775, 9.171, 7.651], [7.295, 2.063, 9.201], [2.54, 7.818, 1.673], [11.765, 7.557, 4.469], [5.537, 0.079, 2.506], [2.137, 9.573, 7.336], [2.739, 7.106, 10.296], [10.664, 1.092, 7.354]]}}, "structure_relaxed_by_dft": {"cubic_cell_side_angstrom": 14.513, "positions_angstrom": {"Ga": [[9.464, 3.39, 8.243], [0.306, 2.271, 2.882], [2.193, 3.581, 12.05], [7.067, 2.173, 3.308], [0.61, 0.149, 13.578], [1.058, 7.847, 3.831], [12.17, 10.84, 1.777], [3.912, 1.101, 4.384], [2.483, 11.194, 5.233], [8.213, 1.489, 11.654], [3.85, 1.597, 1.04], [11.432, 10.502, 10.703], [7.878, 7.502, 7.969], [4.85, 6.871, 8.748]], "Ge": [[0.764, 10.844, 11.405], [13.485, 7.107, 2.586], [13.976, 9.754, 7.021], [10.857, 9.823, 3.566], [12.621, 5.101, 1.251], [1.435, 10.209, 0.953], [8.057, 0.432, 7.096], [6.363, 13.106, 5.561], [3.937, 12.006, 12.283], [10.358, 0.238, 11.656], [9.15, 0.839, 3.34], [7.872, 11.394, 2.095], [11.586, 12.093, 8.814], [7.291, 7.581, 4.097], [0.638, 14.317, 2.834], [8.418, 12.988, 4.014], [5.084, 8.242, 1.736], [11.388, 2.075, 3.183], [5.477, 5.188, 5.151], [7.698, 6.104, 5.984], [5.743, 6.05, 2.808], [3.786, 5.915, 6.735], [11.218, 12.452, 12.325], [0.194, 6.504, 12.524], [8.673, 9.127, 2.774], [12.996, 13.142, 2.324], [10.357, 11.762, 4.963]], "Si": [[13.266, 1.592, 14.064], [14.136, 3.32, 0.803], [8.899, 9.387, 13.575], [9.938, 11.272, 7.267], [12.01, 0.632, 1.313], [11.08, 3.965, 11.833], [6.585, 9.808, 13.374], [1.408, 5.443, 8.915], [4.5, 1.807, 13.194], [1.879, 7.259, 6.034], [12.138, 1.84, 12.018], [5.243, 8.476, 5.2], [11.354, 14.37, 9.492]], "Te": [[4.76, 3.983, 11.965], [14.297, 6.333, 7.193], [2.4, 12.171, 9.961], [2.771, 3.689, 7.769], [0.027, 4.358, 10.752], [10.345, 4.231, 2.069], [2.508, 9.666, 12.954], [5.805, 2.552, 5.655], [13.561, 0.974, 10.055], [9.945, 11.53, 0.094], [9.542, 8.812, 11.226], [13.238, 2.876, 4.87], [4.94, 10.891, 4.288], [12.305, 13.471, 4.826], [7.015, 6.079, 9.96], [8.796, 3.774, 12.81], [13.79, 12.379, 13.103], [6.007, 10.74, 11.137], [2.319, 13.774, 0.885], [13.652, 9.066, 10.459], [7.685, 12.325, 7.939], [6.365, 0.158, 12.926], [2.43, 0.956, 11.807], [5.376, 7.619, 13.647], [12.055, 5.977, 13.263], [14.015, 12.296, 7.959], [0.192, 10.374, 4.182], [9.56, 0.461, 0.729], [5.776, 11.515, 0.563], [11.089, 4.97, 9.518], [6.578, 3.953, 1.472], [1.56, 4.676, 14.379], [2.813, 3.11, 3.032], [10.198, 8.781, 7.625], [9.492, 4.264, 5.783], [1.934, 13.929, 5.226], [13.486, 8.928, 0.535], [9.284, 7.572, 0.739], [5.811, 9.162, 7.66], [7.315, 2.124, 9.186], [2.443, 7.781, 1.622], [11.71, 7.554, 4.464], [5.505, 0.071, 2.523], [2.197, 9.513, 7.347], [2.714, 7.102, 10.309], [10.699, 1.087, 7.385]]}}, "run_times": ["melt and quench on a learned NEP in LAMMPS, and an anneal on PET-MAD-S 1.6, 6 runs (100 atoms): 1,150 to 1,248 s each on 4 vCPUs (AMD EPYC).", "r²SCAN+rVV10 relaxation in VASP, 6 runs (100 atoms): 273 to 587 s each on 16 vCPUs (AMD EPYC, Intel Xeon).", "r²SCAN response to a field in VASP, 2 runs (100 atoms): 1,452 to 2,458 s each on 16 vCPUs (AMD EPYC, Intel Xeon).", "r²SCAN+rVV10 force constants in VASP, 2 runs (100 atoms): 619 to 756 s each on 16 vCPUs (AMD EPYC).", "r²SCAN+rVV10 elastic constants in VASP, 6 runs (100 atoms): 592 to 1,948 s each on 16 vCPUs (AMD EPYC, Intel Xeon).", "HSE06 levels in VASP, 4 runs (100 atoms): 164 to 214 s each on 16 vCPUs (AMD EPYC, Intel Xeon).", "r²SCAN optical spectrum in VASP, 4 runs (100 atoms): 373 to 1,082 s each on 16 vCPUs (AMD EPYC, Intel Xeon).", "r²SCAN response to a field in VASP, with no result, 2 runs: 61 to 99 s each on 16 vCPUs (AMD EPYC, Intel Xeon)."]}